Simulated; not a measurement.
{"material": "amorphous SiO₂/largely crystalline HfO₂ with an oxide layer of 75% Nb and 25% Ac", "family": "dipole layers between amorphous silica and largely crystalline hafnia", "design": {"dopant": "Ac", "codopant": "Nb", "share": 75}, "added_cations_1e14_per_cm2": {"Ac": 1.81, "Nb": 5.44}, "method": "Learned potentials made this structure. NEP89 quenched the two films, and PET-MAD relaxed them, and then, with every mass set to 25 u, melted the middle of the stack at 5000 K, held it at 3200 K for 4.5 ps, cooled it to 1400 K in 9 ps and then to 100 K, and relaxed it. r²SCAN at 500 eV (PAW, Γ point, dipole correction) then relaxed it for up to 12 steps, towards 0.12 eV/Å. Atoms tagged 0 stayed where the potentials put them, and those tagged 2 moved as one body. The undoped stacks' and crystalline oxides' values were calculated beforehand in the DFT code, with the same PAW files. A threshold shift is the vacuum step of a blank, which is the same stack with a layer of HfO₂, less this stack's.", "check_against_measurements": "This method missed its check: for six elements, differences between mean shifts were 0.32 V off, where 0.25 was allowed and predicting no change gives 0.44. That supports a large change's direction, and not its size. The other quantities are unchecked. No measured shift was compared for Ac. No measured shift was compared for Nb.", "limits": "There is no silicon channel, gate metal or fixed charge, and the layer was put at the interface by hand. The potentials have no explicit long-range electrostatics. PET-MAD's energies favour large dipoles more than r²SCAN's do, so it probably exaggerates differences between layers. The slab's free faces can set its gap. The melt's height is fixed by an assumed volume for each oxide, which the added thickness mostly repeats.", "note": "This is one small glass. Its step scatters from glass to glass by 0.6 to 1.2 V, depending on the layer, so only the mean of many is a prediction. A state's shares are as the DFT code divides it among the atoms, and another division would give other shares.", "zero_of_the_shifts": "The blank only adds HfO₂ to HfO₂, which should shift nothing, yet its vacuum step lies 0.26 ± 0.05 V from that of the stack with no layer, for an unknown cause. So the zero of these shifts is unsure by about that much, and those from the blank were mostly more negative than the measured ones. This layer's mean shift is negative from the blank and positive from the stack with no layer, so the calculation doesn't show which way it moves a threshold.", "threshold_shift_of_all_cells_V": {"mean": -0.181, "standard_error": 0.074, "cells": 128, "mean_from_the_stack_with_no_layer": 0.084}, "r2SCAN": {"vacuum_step_hafnia_less_silica_eV": -1.925, "slab_gap_eV": 3.259, "highest_filled_state_shares": {"O": 0.95, "Si": 0.03, "Hf": 0.0, "Ac": 0.01, "Nb": 0.01}, "lowest_empty_state_shares": {"O": 0.32, "Si": 0.0, "Hf": 0.07, "Ac": 0.0, "Nb": 0.62}, "threshold_shift_V": 0.07, "largest_force_left_eV_per_angstrom": 0.079, "dopants": {"Ac": {"effective_coordination_number": 5.07, "oxygen_bond_angstrom": 2.541, "share_of_its_oxygens_on_Si": 0.33, "share_of_its_oxygens_on_Hf": 0.33}, "Nb": {"effective_coordination_number": 4.88, "oxygen_bond_angstrom": 1.933, "share_of_its_oxygens_on_Si": 0.22, "share_of_its_oxygens_on_Hf": 0.48}}, "Si_O_Si_bridges": 44, "oxygens_on_one_Si": 8, "O_O_bonds": 0}, "structure_from_the_learned_potentials": {"cell_angstrom": [10.5, 10.5, 30.0], "elements": "O O O O O O O O O O Si O O Si O Si O Si Si Si O O Si O Si Si O O O O O O O O O Si Si Si Si O O O O Si Si Si Si O O O O O O Si O Si Si Si O Si Si O O O Si O O O O O O O Hf O O Hf O O O Hf Hf O Hf O Hf Hf Hf Hf O Hf O O Hf O O O Hf Hf Hf O O O O O O O O O O O O Hf Hf O Hf Hf O O O Hf O O Hf O O O O O Hf O O O O O O Hf O O Hf O O O O Hf Ac O O O Nb O O O Ac O O Nb Nb O O Nb O O O Nb O O Nb O O O", "tags": "00000010100110011001011100111000000101111111001101010010101110101011111111121122221111221121212211222221111222121122121111112121212212212211222211111111111111111111111111", "positions_angstrom": [[5.554, 1.892, 6.362], [6.562, 4.452, 5.854], [10.26, 9.547, 7.8], [0.335, 1.472, 8.918], [4.855, 10.169, 7.727], [3.696, 0.195, 5.386], [9.29, 10.004, 12.164], [0.95, 10.071, 5.473], [9.407, 4.614, 18.784], [6.982, 8.707, 7.828], [5.445, 3.518, 6.656], [4.57, 7.48, 13.366], [4.974, 1.508, 10.784], [2.313, 3.588, 6.29], [0.058, 5.784, 8.065], [3.501, 7.391, 9.806], [5.037, 4.595, 12.772], [0.138, 5.9, 6.451], [1.889, 1.726, 8.522], [6.022, 7.079, 13.975], [4.656, 7.613, 8.632], [2.054, 7.326, 9.063], [4.027, 8.756, 12.569], [8.149, 3.81, 9.666], [2.177, 0.62, 5.846], [10.296, 10.442, 9.128], [7.384, 3.883, 12.138], [3.316, 1.547, 12.737], [9.302, 2.141, 11.429], [8.821, 9.131, 5.769], [3.919, 3.954, 6.198], [5.776, 3.847, 8.246], [0.394, 7.495, 6.101], [2.238, 0.575, 7.454], [6.264, 9.827, 5.586], [5.781, 0.179, 11.206], [7.304, 8.705, 6.214], [3.5, 2.01, 11.158], [0.795, 6.31, 9.387], [1.036, 0.398, 12.75], [8.791, 0.168, 9.706], [6.293, 5.453, 10.356], [3.506, 8.488, 11.035], [2.615, 5.013, 11.176], [7.601, 5.665, 6.296], [6.919, 4.729, 9.05], [8.646, 0.675, 11.246], [5.185, 9.875, 12.456], [7.612, 5.646, 7.919], [3.743, 6.009, 10.596], [9.173, 5.46, 5.85], [2.358, 0.96, 15.116], [2.057, 3.175, 7.837], [10.387, 9.056, 6.257], [0.668, 9.757, 10.334], [5.102, 0.3, 6.242], [6.32, 5.106, 11.973], [5.566, 8.991, 8.592], [1.446, 4.975, 10.052], [2.401, 0.483, 13.592], [8.676, 3.618, 11.205], [7.103, 7.134, 5.759], [6.863, 6.474, 12.727], [1.957, 2.213, 5.424], [0.363, 9.655, 11.93], [1.336, 4.87, 5.94], [5.916, 9.592, 10.03], [0.68, 8.274, 12.671], [3.237, 3.562, 11.252], [10.323, 6.98, 10.499], [2.637, 1.463, 9.923], [7.144, 0.8, 11.715], [4.832, 2.78, 18.629], [6.61, 1.658, 18.96], [8.314, 6.996, 20.891], [1.294, 7.213, 23.082], [4.632, 9.858, 16.194], [1.141, 4.486, 20.503], [8.294, 5.847, 24.558], [10.045, 4.548, 24.186], [4.797, 1.964, 23.085], [4.797, 5.844, 24.554], [10.024, 5.742, 20.449], [8.214, 1.709, 20.926], [1.434, 2.967, 19.231], [8.419, 8.355, 19.035], [6.543, 9.796, 24.184], [6.547, 4.551, 24.185], [8.176, 8.377, 17.008], [6.488, 0.278, 20.434], [6.543, 8.324, 22.792], [3.401, 4.016, 19.457], [1.294, 1.962, 23.086], [2.95, 9.458, 13.54], [1.293, 8.653, 24.607], [8.292, 0.594, 24.561], [4.782, 8.095, 19.158], [10.069, 0.375, 20.445], [10.042, 9.798, 24.185], [3.045, 3.073, 22.8], [10.045, 3.074, 22.798], [8.291, 8.653, 24.604], [4.798, 3.404, 24.611], [1.351, 9.69, 20.433], [10.154, 7.187, 18.973], [4.818, 6.625, 20.789], [2.921, 7.054, 18.978], [4.791, 0.594, 24.557], [10.045, 8.323, 22.795], [3.044, 8.325, 22.795], [0.995, 3.738, 17.466], [8.294, 7.212, 23.079], [2.849, 5.717, 20.48], [10.055, 2.034, 19.278], [4.794, 7.212, 23.08], [3.046, 4.548, 24.187], [1.412, 1.663, 20.969], [1.295, 5.843, 24.555], [4.735, 1.662, 20.767], [6.768, 5.609, 20.57], [1.258, 6.938, 20.995], [1.886, 5.569, 12.541], [1.295, 8.49, 18.786], [4.358, 1.964, 16.874], [8.295, 3.405, 24.611], [4.835, 9.518, 20.729], [10.042, 5.795, 22.599], [5.219, 4.375, 17.187], [8.295, 1.961, 23.086], [8.357, 2.765, 17.442], [1.294, 3.402, 24.614], [3.037, 0.546, 22.6], [6.398, 4.037, 19.41], [3.044, 5.797, 22.6], [10.04, 0.546, 22.601], [3.118, 0.297, 20.477], [4.794, 8.652, 24.608], [6.542, 0.546, 22.6], [3.09, 0.289, 16.894], [3.35, 9.553, 18.706], [1.291, 0.593, 24.559], [6.546, 5.796, 22.597], [6.547, 3.075, 22.797], [3.043, 9.799, 24.185], [10.086, 8.585, 15.345], [2.817, 1.493, 18.758], [7.013, 2.479, 14.66], [9.651, 3.522, 15.315], [6.263, 5.891, 17.013], [8.39, 4.364, 20.892], [6.711, 8.342, 14.761], [6.73, 6.753, 18.91], [4.894, 3.348, 14.71], [7.174, 0.431, 16.374], [5.253, 7.568, 17.176], [0.081, 6.292, 12.345], [8.203, 2.983, 19.371], [9.764, 4.683, 11.743], [8.254, 9.717, 20.584], [6.432, 9.315, 16.468], [9.974, 9.688, 18.771], [6.424, 9.401, 18.689], [7.997, 5.445, 16.734], [9.946, 4.687, 16.797], [5.794, 5.895, 15.1], [9.654, 6.627, 13.829], [8.479, 1.981, 15.659], [1.472, 9.286, 16.943], [0.16, 6.268, 16.346], [9.498, 0.539, 15.212]]}, "structure_after_r2SCAN": {"cell_angstrom": [10.5, 10.5, 30.0], "elements": "O O O O O O O O O O Si O O Si O Si O Si Si Si O O Si O Si Si O O O O O O O O O Si Si Si Si O O O O Si Si Si Si O O O O O O Si O Si Si Si O Si Si O O O Si O O O O O O O Hf O O Hf O O O Hf Hf O Hf O Hf Hf Hf Hf O Hf O O Hf O O O Hf Hf Hf O O O O O O O O O O O O Hf Hf O Hf Hf O O O Hf O O Hf O O O O O Hf O O O O O O Hf O O Hf O O O O Hf Ac O O O Nb O O O Ac O O Nb Nb O O Nb O O O Nb O O Nb O O O", "tags": "00000010100110011001011100111000000101111111001101010010101110101011111111121122221111221121212211222221111222121122121111112121212212212211222211111111111111111111111111", "positions_angstrom": [[5.554, 1.892, 6.362], [6.562, 4.452, 5.854], [10.26, 9.547, 7.8], [0.335, 1.472, 8.918], [4.855, 10.169, 7.727], [3.696, 0.195, 5.386], [9.241, 9.921, 12.104], [0.95, 10.071, 5.473], [9.45, 4.353, 18.664], [6.982, 8.707, 7.828], [5.445, 3.518, 6.656], [4.565, 7.437, 13.337], [4.972, 1.502, 10.806], [2.313, 3.588, 6.29], [0.058, 5.784, 8.065], [3.502, 7.381, 9.791], [5.042, 4.514, 12.726], [0.138, 5.9, 6.451], [1.889, 1.726, 8.522], [6.018, 6.992, 13.91], [4.656, 7.613, 8.632], [2.056, 7.333, 9.049], [4.024, 8.723, 12.552], [8.131, 3.767, 9.633], [2.177, 0.62, 5.846], [10.296, 10.442, 9.128], [7.424, 3.844, 12.121], [3.254, 1.497, 12.699], [9.298, 2.081, 11.407], [8.821, 9.131, 5.769], [3.919, 3.954, 6.198], [5.776, 3.847, 8.246], [0.394, 7.495, 6.101], [2.238, 0.575, 7.454], [6.264, 9.827, 5.586], [5.766, 0.159, 11.212], [7.304, 8.705, 6.214], [3.485, 1.989, 11.138], [0.801, 6.32, 9.37], [0.974, 0.33, 12.747], [8.776, 0.155, 9.669], [6.293, 5.429, 10.353], [3.499, 8.473, 11.022], [2.634, 5.005, 11.163], [7.601, 5.665, 6.296], [6.919, 4.729, 9.05], [8.627, 0.626, 11.216], [5.164, 9.866, 12.47], [7.612, 5.646, 7.919], [3.757, 5.997, 10.574], [9.173, 5.46, 5.85], [2.383, 0.898, 15.078], [2.057, 3.175, 7.837], [10.387, 9.056, 6.257], [0.659, 9.735, 10.327], [5.102, 0.3, 6.242], [6.332, 5.033, 11.953], [5.566, 8.991, 8.592], [1.461, 4.998, 10.044], [2.352, 0.42, 13.55], [8.685, 3.557, 11.157], [7.103, 7.134, 5.759], [6.866, 6.419, 12.668], [1.957, 2.213, 5.424], [0.316, 9.588, 11.913], [1.336, 4.87, 5.94], [5.904, 9.573, 10.039], [0.616, 8.205, 12.662], [3.203, 3.534, 11.228], [10.303, 6.972, 10.464], [2.648, 1.42, 9.903], [7.136, 0.764, 11.708], [4.877, 2.562, 18.523], [6.655, 1.417, 18.848], [8.338, 6.733, 20.771], [1.319, 6.935, 22.949], [4.629, 9.632, 16.092], [1.163, 4.234, 20.365], [8.318, 5.569, 24.425], [10.069, 4.27, 24.054], [4.821, 1.686, 22.952], [4.821, 5.566, 24.422], [10.053, 5.48, 20.313], [8.248, 1.448, 20.801], [1.448, 2.719, 19.092], [8.439, 8.087, 18.931], [6.567, 9.519, 24.051], [6.571, 4.273, 24.052], [8.134, 8.097, 16.932], [6.513, 0.024, 20.305], [6.567, 8.046, 22.66], [3.413, 3.764, 19.34], [1.318, 1.684, 22.954], [2.917, 9.402, 13.5], [1.317, 8.375, 24.474], [8.316, 0.317, 24.429], [4.782, 7.852, 19.052], [10.088, 0.104, 20.311], [10.066, 9.52, 24.052], [3.07, 2.796, 22.668], [10.069, 2.796, 22.666], [8.316, 8.376, 24.472], [4.822, 3.126, 24.479], [1.372, 9.433, 20.304], [10.182, 6.935, 18.857], [4.839, 6.364, 20.67], [2.933, 6.801, 18.857], [4.815, 0.317, 24.424], [10.069, 8.046, 22.662], [3.068, 8.047, 22.662], [1.024, 3.444, 17.317], [8.318, 6.934, 22.947], [2.869, 5.46, 20.347], [10.077, 1.759, 19.153], [4.818, 6.934, 22.948], [3.07, 4.27, 24.054], [1.432, 1.406, 20.844], [1.319, 5.565, 24.423], [4.758, 1.414, 20.637], [6.796, 5.35, 20.438], [1.283, 6.675, 20.875], [1.904, 5.548, 12.528], [1.322, 8.249, 18.648], [4.434, 1.718, 16.799], [8.319, 3.127, 24.479], [4.847, 9.269, 20.635], [10.066, 5.517, 22.467], [5.225, 4.174, 17.091], [8.319, 1.684, 22.954], [8.407, 2.531, 17.32], [1.318, 3.124, 24.482], [3.061, 0.268, 22.468], [6.434, 3.789, 19.291], [3.069, 5.519, 22.468], [10.064, 0.268, 22.469], [3.134, 0.045, 20.348], [4.818, 8.374, 24.475], [6.566, 0.268, 22.468], [3.098, 0.072, 16.792], [3.371, 9.307, 18.604], [1.316, 0.316, 24.426], [6.57, 5.518, 22.464], [6.571, 2.797, 22.665], [3.067, 9.522, 24.052], [10.021, 8.354, 15.243], [2.818, 1.242, 18.633], [6.964, 2.233, 14.567], [9.641, 3.298, 15.159], [6.298, 5.678, 16.892], [8.42, 4.108, 20.764], [6.743, 8.235, 14.68], [6.76, 6.5, 18.796], [4.812, 3.142, 14.632], [7.215, 0.215, 16.317], [5.258, 7.358, 17.102], [0.085, 6.206, 12.265], [8.246, 2.728, 19.235], [9.816, 4.6, 11.626], [8.275, 9.458, 20.475], [6.432, 9.127, 16.409], [9.985, 9.427, 18.643], [6.43, 9.174, 18.609], [8.018, 5.185, 16.641], [9.972, 4.412, 16.655], [5.821, 5.79, 15.018], [9.61, 6.438, 13.732], [8.458, 1.753, 15.508], [1.5, 9.083, 16.84], [0.197, 5.984, 16.23], [9.47, 0.33, 15.03]]}, "run_times": ["melt and quench of 2 cells with the learned potential PET-MAD, 64 runs (170 atoms): 3,037 to 6,193 s each on 4 vCPUs (AMD EPYC, Intel Xeon).", "r²SCAN relaxation, 128 runs (170 atoms): 350 to 2,711 s each on 16 vCPUs (AMD EPYC, Intel Xeon).", "HSE06 single point, 4 runs (170 atoms): 1,071 to 3,193 s each on 16 vCPUs (AMD EPYC, Intel Xeon)."]}